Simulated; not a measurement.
{"series": "The ions of M(CO)3(PF3), in the gas", "what_changes": "the central atom, M", "about": "These values are gathered from the members' own records, and the series may have further members that aren't given here. A pair of members is compared in the methods that have both. The methods disagree on it if two put it in opposite orders, each by more than any stated margin, and it's otherwise too close to tell if one is within that margin. Signs are counted likewise. A percentage is null where the mean size is within the margin. Agreement between methods doesn't show that they're right.", "quantities": [{"quantity": "the vertical ionisation energy, in eV", "methods_and_checks": ["Single points in PySCF, in a triple-zeta basis with diffuse functions (quadruple zeta for CCSD(T)), on ωB97X-D3(BJ) structures, with a shared spin–orbit shift and, unless the value is vertical, zero-point energy. A member may never have been made. The check that follows covers only the members that are marked as within it. On 24 measured vertical ionisation energies of transition metals' compounds (d⁰ and d¹⁰ halides and oxides, metallocenes and two carbonyls), ωB97M-V is off by a mean of 0.22 eV (2.3%), which passes the limit of 5% that was set beforehand, as do its trends."], "members": [{"member": "Mo(CO)3(PF3)", "ωB97M-V": 8.3, "PBE0-D3(BJ)": 8.52, "r²SCAN-D4": 8.59, "B2GP-PLYP-D3(BJ)": 8.68}, {"member": "Fe(CO)3(PF3)", "note": "The methods disagree on the spin of Fe(CO)3(PF3): the singlet is lower in B2GP-PLYP-D3(BJ), by up to 0.17 eV. The relaxed Fe(CO)3(PF3) is taken as the triplet in every method. ωB97M-V lies 0.31 eV outside the other functionals' range for this value, so the main value is unsure. In smaller compounds of transition metals where it did so, CCSD(T) usually lay towards the others. Its own record has more doubts.", "ωB97M-V": 8.05, "PBE0-D3(BJ)": 8.36, "r²SCAN-D4": 8.55, "B2GP-PLYP-D3(BJ)": 8.76}, {"member": "Ru(CO)3(PF3)", "ωB97M-V": 8.29, "PBE0-D3(BJ)": 8.41, "r²SCAN-D4": 8.46, "B2GP-PLYP-D3(BJ)": 8.69}, {"member": "Ni(CO)3(PF3)", "note": "The double hybrid lies 1.59 eV outside the other functionals' range for this value. Either side may be wrong, as where one determinant describes a species badly.", "ωB97M-V": 8.64, "PBE0-D3(BJ)": 8.74, "r²SCAN-D4": 9.11, "B2GP-PLYP-D3(BJ)": 10.7}], "agreement": {"margin": 0.05, "all methods": {"on_each_member's_sign": {"agree": 4, "disagree": 0}, "on_each_pair's_order": {"agree": 3, "disagree": 2, "too_close_to_tell": 1}}, "PBE0-D3(BJ) against ωB97M-V": {"on_each_member's_sign": {"agree": 4, "disagree": 0}, "on_each_pair's_order": {"agree": 4, "disagree": 0, "too_close_to_tell": 2}, "mean_difference": 0.187, "mean_absolute_difference_as_percent_of_the_mean_size": 2.3, "mean_absolute_difference_in_changes_between_members_as_percent_of_their_mean_size": 41.0}, "r²SCAN-D4 against ωB97M-V": {"on_each_member's_sign": {"agree": 4, "disagree": 0}, "on_each_pair's_order": {"agree": 3, "disagree": 1, "too_close_to_tell": 2}, "mean_difference": 0.357, "mean_absolute_difference_as_percent_of_the_mean_size": 4.3, "mean_absolute_difference_in_changes_between_members_as_percent_of_their_mean_size": 65.7}, "B2GP-PLYP-D3(BJ) against ωB97M-V": {"on_each_member's_sign": {"agree": 4, "disagree": 0}, "on_each_pair's_order": {"agree": 3, "disagree": 2, "too_close_to_tell": 1}, "mean_difference": 0.887, "mean_absolute_difference_as_percent_of_the_mean_size": 10.7, "mean_absolute_difference_in_changes_between_members_as_percent_of_their_mean_size": 300.6}}}, {"quantity": "the adiabatic ionisation energy, in eV", "methods_and_checks": ["Single points in PySCF, in a triple-zeta basis with diffuse functions (quadruple zeta for CCSD(T)), on ωB97X-D3(BJ) structures, with a shared spin–orbit shift and, unless the value is vertical, zero-point energy. A member may never have been made. Each ion has the lowest form that any start reached. Other isomers weren't searched for, and may lie lower. The check that follows covers only the members that are marked as within it. On 23 measured adiabatic ionisation energies of transition metals' compounds (small oxides, carbonyls, Cp compounds and three monofluorides), ωB97M-V is off by a mean of 0.22 eV (2.9%), which passes the limit of 5% that was set beforehand, as do its trends."], "members": [{"member": "Mo(CO)3(PF3)", "note": "ωB97M-V lies 0.33 eV outside the other functionals' range for this value, so the main value is unsure. In smaller compounds of transition metals where it did so, CCSD(T) usually lay towards the others.", "ωB97M-V": 7.81, "PBE0-D3(BJ)": 8.15, "r²SCAN-D4": 8.24, "B2GP-PLYP-D3(BJ)": 8.3}, {"member": "Fe(CO)3(PF3)", "note": "The methods disagree on the spin of Fe(CO)3(PF3): the singlet is lower in B2GP-PLYP-D3(BJ), by up to 0.17 eV. The relaxed Fe(CO)3(PF3) is taken as the triplet in every method. The methods disagree on the spin of Fe(CO)3(PF3)⁺: the quartet is lower in ωB97M-V, by up to 0.05 eV. The relaxed Fe(CO)3(PF3)⁺ is taken as the doublet in every method. Its own record has more doubts.", "ωB97M-V": 7.12, "PBE0-D3(BJ)": 7.37, "r²SCAN-D4": 7.73, "B2GP-PLYP-D3(BJ)": 7.84}, {"member": "Ru(CO)3(PF3)", "ωB97M-V": 7.25, "PBE0-D3(BJ)": 7.48, "r²SCAN-D4": 7.67, "B2GP-PLYP-D3(BJ)": 7.8}, {"member": "Ni(CO)3(PF3)", "note": "The double hybrid lies 1.45 eV outside the other functionals' range for this value. Either side may be wrong, as where one determinant describes a species badly.", "ωB97M-V": 7.92, "PBE0-D3(BJ)": 8.13, "r²SCAN-D4": 8.77, "B2GP-PLYP-D3(BJ)": 10.22}], "agreement": {"margin": 0.05, "all methods": {"on_each_member's_sign": {"agree": 4, "disagree": 0}, "on_each_pair's_order": {"agree": 4, "disagree": 1, "too_close_to_tell": 1}}, "PBE0-D3(BJ) against ωB97M-V": {"on_each_member's_sign": {"agree": 4, "disagree": 0}, "on_each_pair's_order": {"agree": 5, "disagree": 0, "too_close_to_tell": 1}, "mean_difference": 0.258, "mean_absolute_difference_as_percent_of_the_mean_size": 3.4, "mean_absolute_difference_in_changes_between_members_as_percent_of_their_mean_size": 13.9}, "r²SCAN-D4 against ωB97M-V": {"on_each_member's_sign": {"agree": 4, "disagree": 0}, "on_each_pair's_order": {"agree": 5, "disagree": 1}, "mean_difference": 0.578, "mean_absolute_difference_as_percent_of_the_mean_size": 7.7, "mean_absolute_difference_in_changes_between_members_as_percent_of_their_mean_size": 49.7}, "B2GP-PLYP-D3(BJ) against ωB97M-V": {"on_each_member's_sign": {"agree": 4, "disagree": 0}, "on_each_pair's_order": {"agree": 5, "disagree": 0, "too_close_to_tell": 1}, "mean_difference": 1.02, "mean_absolute_difference_as_percent_of_the_mean_size": 13.5, "mean_absolute_difference_in_changes_between_members_as_percent_of_their_mean_size": 189.2}}}, {"quantity": "the adiabatic electron affinity, in eV", "methods_and_checks": ["Single points in PySCF, in a triple-zeta basis with diffuse functions (quadruple zeta for CCSD(T)), on ωB97X-D3(BJ) structures, with a shared spin–orbit shift and, unless the value is vertical, zero-point energy. A member may never have been made. Each ion has the lowest form that any start reached. Other isomers weren't searched for, and may lie lower. The check that follows covers only the members that are marked as within it. On 36 measured adiabatic electron affinities of transition metals' compounds (mostly oxides and carbonyls, with only two halides), ωB97M-V is off by a mean of 0.20 eV (9.8%), which passes the limit of 12% that was set beforehand, as do its trends."], "members": [{"member": "Mo(CO)3(PF3)", "ωB97M-V": 1.73, "PBE0-D3(BJ)": 1.87, "r²SCAN-D4": 1.99, "B2GP-PLYP-D3(BJ)": 1.89}, {"member": "Fe(CO)3(PF3)", "note": "The methods disagree on the spin of Fe(CO)3(PF3): the singlet is lower in B2GP-PLYP-D3(BJ), by up to 0.17 eV. The relaxed Fe(CO)3(PF3) is taken as the triplet in every method. In the reference determinant of B2GP-PLYP-D3(BJ), Fe(CO)3(PF3) is a mixture of spins (⟨S²⟩ is 2.34, against 2.00 for a pure triplet), which makes B2GP-PLYP-D3(BJ) less sure. Its own record has more doubts.", "ωB97M-V": 2.2, "PBE0-D3(BJ)": 2.37, "r²SCAN-D4": 2.72, "B2GP-PLYP-D3(BJ)": 2.32}, {"member": "Ru(CO)3(PF3)", "ωB97M-V": 1.99, "PBE0-D3(BJ)": 2.16, "r²SCAN-D4": 2.31, "B2GP-PLYP-D3(BJ)": 2.24}, {"member": "Ni(CO)3(PF3)", "ωB97M-V": 0.13, "PBE0-D3(BJ)": 0.41, "r²SCAN-D4": 0.6, "B2GP-PLYP-D3(BJ)": 0.03}], "agreement": {"margin": 0.05, "all methods": {"on_each_member's_sign": {"agree": 3, "disagree": 0, "too_close_to_tell": 1}, "on_each_pair's_order": {"agree": 6, "disagree": 0}}, "PBE0-D3(BJ) against ωB97M-V": {"on_each_member's_sign": {"agree": 4, "disagree": 0}, "on_each_pair's_order": {"agree": 6, "disagree": 0}, "mean_difference": 0.19, "mean_absolute_difference_as_percent_of_the_mean_size": 12.6, "mean_absolute_difference_in_changes_between_members_as_percent_of_their_mean_size": 6.5}, "r²SCAN-D4 against ωB97M-V": {"on_each_member's_sign": {"agree": 4, "disagree": 0}, "on_each_pair's_order": {"agree": 6, "disagree": 0}, "mean_difference": 0.393, "mean_absolute_difference_as_percent_of_the_mean_size": 26.0, "mean_absolute_difference_in_changes_between_members_as_percent_of_their_mean_size": 14.4}, "B2GP-PLYP-D3(BJ) against ωB97M-V": {"on_each_member's_sign": {"agree": 3, "disagree": 0, "too_close_to_tell": 1}, "on_each_pair's_order": {"agree": 6, "disagree": 0}, "mean_difference": 0.107, "mean_absolute_difference_as_percent_of_the_mean_size": 10.4, "mean_absolute_difference_in_changes_between_members_as_percent_of_their_mean_size": 16.8}}}, {"quantity": "the peak of the total cross section for ionisation by electrons, in Å²", "methods_and_checks": ["The binary-encounter-Bethe (BEB) model, on PySCF's Hartree–Fock orbitals with its threshold moved to DFT's ionisation energy, or on G₀W₀'s levels from ωB97X-D3(BJ). Both have core potentials beyond Ne. On 1 measured peak cross section of a transition metal's compound, BEB on Hartree–Fock's levels is off by 0.30 Å² (2.0%), but that is too few to judge."], "members": [{"member": "Mo(CO)3(PF3)", "BEB on Hartree–Fock's levels": 18.1, "BEB on G₀W₀'s levels": 21.2}, {"member": "Fe(CO)3(PF3)", "note": "The methods disagree on the spin of Fe(CO)3(PF3): the singlet is lower in B2GP-PLYP-D3(BJ), by up to 0.17 eV. The relaxed Fe(CO)3(PF3) is taken as the triplet in every method. In the reference determinant of B2GP-PLYP-D3(BJ), Fe(CO)3(PF3) is a mixture of spins (⟨S²⟩ is 2.34, against 2.00 for a pure triplet), which makes B2GP-PLYP-D3(BJ) less sure.", "BEB on Hartree–Fock's levels": 15.3, "BEB on G₀W₀'s levels": 18.8}, {"member": "Ru(CO)3(PF3)", "BEB on Hartree–Fock's levels": 17.3, "BEB on G₀W₀'s levels": 20.8}, {"member": "Ni(CO)3(PF3)", "BEB on Hartree–Fock's levels": 15.0, "BEB on G₀W₀'s levels": 18.4}], "agreement": {"BEB on G₀W₀'s levels against BEB on Hartree–Fock's levels": {"on_each_member's_sign": {"agree": 4, "disagree": 0}, "on_each_pair's_order": {"agree": 6, "disagree": 0}, "mean_difference": 3.37, "mean_absolute_difference_as_percent_of_the_mean_size": 20.5, "mean_absolute_difference_in_changes_between_members_as_percent_of_their_mean_size": 11.5}}}, {"quantity": "the mean static electronic polarisability, in Å³", "methods_and_checks": ["ωB97M-V without its VV10 term, in PySCF, with all electrons in x2c-TZVPPall and diffuse functions. The polarisability is the electronic part alone, from the dipole in small static fields. The check that follows covers only the members that are marked as within it. On 16 measured polarisabilities (of hydrides, halides, three metallocenes and OsO4), ωB97M-V is off by a mean of 0.31 Å³ (3.6%), which passes the limit of 6% that was set beforehand, as do its trends."], "members": [{"member": "Mo(CO)3(PF3)", "ωB97M-V": 17.0}, {"member": "Fe(CO)3(PF3)", "note": "The methods disagree on the spin of Fe(CO)3(PF3): the singlet is lower in B2GP-PLYP-D3(BJ), by up to 0.17 eV. The relaxed Fe(CO)3(PF3) is taken as the triplet in every method. In the reference determinant of B2GP-PLYP-D3(BJ), Fe(CO)3(PF3) is a mixture of spins (⟨S²⟩ is 2.34, against 2.00 for a pure triplet), which makes B2GP-PLYP-D3(BJ) less sure.", "ωB97M-V": 15.4}, {"member": "Ru(CO)3(PF3)", "ωB97M-V": 16.2}, {"member": "Ni(CO)3(PF3)", "ωB97M-V": 14.2}]}]}